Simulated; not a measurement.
{"title": "A matched pair for the selective deposition of Ru: Ru(EtCp)(NC₄H₄), with AcOH as the inhibitor, on Ru(0001) and on SiO₂", "precursor": "Ru(EtCp)(NC₄H₄) [(ethylcyclopentadienyl)(pyrrolyl)ruthenium]", "inhibitor": "AcOH [acetic acid]", "co-reactant": "H₂ [hydrogen]", "series": ["Selective deposition: each precursor, after AcOH [acetic acid], on two surfaces. The first is bare Ru(0001), and the second is amorphous SiO₂ with 4.1 OH per nm²", "Selective deposition: Ru(EtCp)(NC₄H₄) [(ethylcyclopentadienyl)(pyrrolyl)ruthenium], after each inhibitor, on two surfaces. The first is bare Ru(0001), and the second is amorphous SiO₂ with 4.1 OH per nm²"], "method": "Plane-wave PAW DFT, on periodic slabs. Learned potentials quenched any glass and proposed the poses and paths, and r²SCAN+rVV10 refined the lowest, so it gives the structures, bond lengths and charges. The other functionals' energies are single points on those structures, with hybrids only where the slab has a gap. A lower pose or path may exist, and only a few sorts of first reaction were searched. On a layer those were up to three sorts at what is left of the surface, and one attack on the inhibitor.", "known_errors": "Such calculations failed our test of whether they predict a measured selectivity. A kinetic rule, which we fixed beforehand, turned their energies into a call of growth on one surface, on the other, or with no selectivity. It was right for 22 of 50 published cases (44%), where always saying “no selectivity” is right for 25. Of the 25 selective cases it got 6 and had 3 backwards, and it called 9 of the other 25 selective. Where all the functionals agreed it was right for 19 of 38. On 24 further cases it got 11, as does that same guess. This tests the slabs, the energies and that rule together, and says nothing of any one energy's accuracy. The simpler comparisons of rates that are given here weren't tested themselves, and neither they nor the methods' agreement should be read as a forecast of whether or where a film grows. Each surface is one small, ideal patch, which is taken to stay as it is. A rate is that of the most reactive site that was found, however scarce, so a face with few such sites can seem as reactive as one with many. Steps, grain boundaries, dirt, later reactions, the precursor's decomposition in the gas and the growth of nuclei are left out, so a ratio of first steps' rates isn't a film's selectivity. This method's transition states missed our check against measurements: r²SCAN+rVV10 put 18 of 19, mostly of small molecules on silicon and metals, lower against the gas than experiments do, and was off by 0.38 eV on average (76% of their mean size, or 3.7 decades in a rate at 250 °C), and rev-vdW-DF2 by 0.30 eV (59%). A second check judged r²SCAN+rVV10's mean errors by pass marks that we fixed beforehand. Its measurements are mostly of small molecules, and its desorptions mostly of weakly bound ones, near 200 K. The 55 free-energy barriers to desorption from metals were 22% off, mostly too high, which passes, but is no better than guessing one value for all (rev-vdW-DF2 was 30% off, mostly too low, and misses). Without Au and Ag r²SCAN+rVV10's error is 32%, which would miss. The 31 on bare oxides and graphite were 18% off, which passes (rev-vdW-DF2 was 29% off, and misses). The 20 prefactors of desorption were 1.5 decades off, mostly too high, which only just passes, but is no better than guessing one value for all. The 16 free-energy barriers to a first reaction on metals were 26% off, mostly too low, which misses (rev-vdW-DF2 was 26% off, mostly too low, and misses). The 14 free-energy barriers to a layer's decomposition on metals were 51% off, mostly too high, which misses, and is no better than guessing one value for all (rev-vdW-DF2 was 50% off, and misses). The worst was four times too high, in a perfect layer that left its fragments no free site, and 3 more layers gave no value. The 10 chances that a precursor reacts at a collision were 4.2 decades off, too high in 8, which misses, and is no better than guessing one value for all (rev-vdW-DF2 was 4.0 decades off, too high in 8, and misses). About half of those references are our estimates from the dose that saturates a face, whereas the calculation is for its best site. The 12 chances that H₂ or CH₄ reacts at a collision with a metal were 1.6 decades off, too high in 12, which passes (rev-vdW-DF2 was 1.0 decades off, too high in 10, and passes). The 43 full layers' densities were 27% off, which misses. On metals the outcome was right for 42 of 43 molecules that react on heating, and 18 of 27 that leave whole, which misses. Another 5 of its slowest cases hadn't ended. No rate was checked for a precursor of Mo, Ru or Hf, on a native oxide, or for any precursor on a layer. The SiO₂ slab isn't in its lowest form. The values here count from the slab as it was prepared, unless they say otherwise.", "definitions": "Energies are electronic ones, in eV, with no zero-point term. A binding energy, a top and a reaction energy count from the surface and the molecule apart, and are negative where they lie lower. A reaction's top is its highest saddle, or what stands in for one, and its products may lie higher still. Its barrier is that top above the whole molecule's bound state, as it's given. No barrier was searched between that state and the gas or a path's start, so the desorption barrier is taken as the binding's size. A reaction's values are those of the site where its path was followed, and its product may lie lower at another. A table of the fastest reaction's rates takes each method's own fastest at each temperature. But on a layer each reaction's way in from the gas was followed too, and gives the top where it's the harder step. A layer's loss counts from the intact layer, with any co-reactant apart. It's that of one of the better-held molecules, so a weaker one may go sooner, and the last ones later. A method that has no value for it is given r²SCAN+rVV10's in the fates. Those and the uptakes are a freshly dosed layer's, before any co-reactant. A star marks what is bound to the surface, and ·H a molecule or ligand that has taken up a hydrogen.", "rates": {"about": "Rates are by transition-state theory, from each named method's energies on r²SCAN+rVV10's structures, with a value for each temperature. The spread is the range of the methods' logarithms. rev-vdW-DF2 and optB88-vdW are close kin, so their agreement shows little. Gases are ideal, with their translation, rigid rotation, symmetry number and spin. Calculated vibrations are r²SCAN+rVV10's harmonic ones, of the whole molecule and of the surface's light atoms that it engages. A small imaginary one counts as real, and any under 50 cm⁻¹ is raised to that. Estimated vibrations come from a rule of ours, which turns a gas's rigid motions into soft vibrations and is fitted to calculated ones, so their prefactors are only typical ones. On 919 calculated states, most of them outside that fit, it misses the free energy's thermal part by 12% on average (about 13-fold in a rate at 280 °C), and by far more with bulky ligands, so it's shifted to match a like calculated state where there is one. For a bulky precursor that is bonded or reacting on an insulator's layer, that shift instead comes from fits of ours to how tightly its structure is held, made on about 4,000 calculated states. With each face left out in turn, they miss those states' thermal part by 5% on average (about threefold in a rate at 250 °C). They're less sure in the most crowded states, and at a top that is no saddle. On a conductor's layer the same fits are used, and are less sure, since they were made on insulators. They're corrected there by half of their mean miss on the clean face, for that precursor or else for others. Every site is taken to cover 0.2 nm², to match the calculated one, to ignore its neighbours and to trap each molecule that strikes it while it's empty. Desorption follows from that by detailed balance. “At once” marks a constant over kT/h, about 10¹³ s⁻¹, where this theory fails and no spread is given. A reaction's rate is how fast an unreacted site is converted for good, if that were its only reaction. A product can fall back until its by-product leaves, or until a further step uses it up, which is assumed to take a second. Only the time that a site spends unreacted is counted, so a rate can exceed that step's. A layer's group that leaves as a molecule counts as lost only once it's in the gas. An H atom that splits off an arriving molecule on a metal is assumed not to return. The rate includes the wait for a molecule, so it can't exceed the collisions, and methods that all reach that limit may still differ on the barrier. Tunnelling, other conformers and a weakly bound molecule's free gliding are left out, so the spread isn't the whole error. These are single steps on an ideal face, and not rates of growth.", "celsius": [150, 250, 350], "pressures_Pa": {"precursor": 10, "inhibitor": 100, "co-reactant": 100}}, "surfaces": {"Ru(0001)": {"is": "bare Ru(0001)", "work_function_eV": {"r²SCAN+rVV10": 5.15}}, "SiO₂": {"is": "amorphous SiO₂ with 4.1 OH per nm²", "note": "This is one patch of 1.5 nm² of one glass, whose sites differ from each other and from other patches'. It has strained small rings, and hollows about 5 Å deep.", "slab's_band_edges_from_the_vacuum_eV": {"r²SCAN+rVV10": {"highest_filled": -8.15, "lowest_empty": -1.93}, "HSE06-D3(BJ)": {"highest_filled": -9.09, "lowest_empty": -1.75}}}}, "precursor_on_the_clean_surfaces": {"Ru(0001)": {"cell": "1.01 nm², 64 atoms before the gas, 3×3 k-points and 510 eV", "doubts": ["Some of these results are doubtful; see the notes after them."], "whole_molecule": {"held_by": "3 bonds between its Ru and the face's Ru, 1 bond between its N and the face's Ru and 4 bonds between its C and the face's Ru", "shortest_distances_Å": {"its Ru to the face's Ru": 2.59, "its N to the face's Ru": 2.06, "its C to the face's Ru": 2.23}, "its_most_stretched_bond": "Ru–C, by 99%", "bader_charge_of_the_bound_molecule_e": -0.42, "binding_energy_eV": {"r²SCAN+rVV10": -4.36, "rev-vdW-DF2": -3.93, "optB88-vdW": -3.88, "spread": "0.48 eV (11%)"}, "vibrations": "calculated", "desorption": {"log10_prefactor_per_second_at_250_C": 18.6, "log10_rate_constant_per_second": {"r²SCAN+rVV10": [-33.1, -23.2, -16.5], "rev-vdW-DF2": [-28.1, -19.1, -13.1], "optB88-vdW": [-27.4, -18.6, -12.6], "spread": [5.7, 4.6, 3.9]}}}, "fastest_reaction_by_r²SCAN+rVV10_at_250_C": {"equation": "Ru(EtCp)(NC₄H₄) → C₁₁H₁₂NRu* + H*, by C–H scission", "doubts": ["Some of these results are doubtful; see the notes after them."], "sort": "scission of one of its C–H bonds", "lengths_at_its_top_Å": {"C–H, parting": 1.48}, "bader_charge_of_the_gas's_atoms_at_its_end_e": -0.92, "reaction_energy_eV": {"r²SCAN+rVV10": -4.1, "rev-vdW-DF2": -3.65, "optB88-vdW": -3.49, "spread": "0.61 eV (15%)"}, "vibrations": "calculated and estimated", "log10_prefactor_per_second_at_250_C": 13.3, "notes_on_the_results": {"doubts": ["By r²SCAN+rVV10 at 250 °C its H could return within a second, so its rate holds only if that H is carried off.", "On its path the molecule comes near its periodic image, so the values include that contact."]}}, "other_reactions": [{"equation": "Ru(EtCp)(NC₄H₄) → Ru(EtCp)* + NC₄H₄*", "doubts": ["Some of these results are doubtful; see the notes after them."], "r²SCAN+rVV10": {"reaction_energy_eV": -3.98}, "notes_on_the_results": {"doubts": ["At 250 °C its product mostly falls back.", "One of its bonds parts where no saddle was located, so its saddle is that of another stage.", "On its path the molecule comes near its periodic image, so the values include that contact."]}}], "notes_on_the_results": {"doubts": ["The bound molecule comes within 2.4 Å of its periodic image, so its energy includes that contact.", "The bound molecule has a bond far longer than in the gas (Ru–C, by 99%), so it's only loosely called whole. Its binding, and the barriers that count from it, are those of a molecule that has already opened or partly come apart."]}}, "SiO₂": {"cell": "1.45 nm², 101 atoms before the gas, 1×1 k-points and 540 eV", "whole_molecule": {"held_by": "2 hydrogen bonds between its N and the face's H", "shortest_distances_Å": {"its N to the face's H": 1.61}, "bader_charge_of_the_bound_molecule_e": 0.1, "binding_energy_eV": {"r²SCAN+rVV10": -1.49, "rev-vdW-DF2": -1.44, "optB88-vdW": -1.76, "HSE06-D3(BJ)": -1.63, "ωB97M-V": -1.49, "spread": "0.32 eV (21%)"}, "vibrations": "calculated", "desorption": {"log10_prefactor_per_second_at_250_C": 18.8, "log10_rate_constant_per_second": {"r²SCAN+rVV10": [2.0, 5.2, 7.4], "rev-vdW-DF2": [2.6, 5.7, 7.8], "optB88-vdW": [-1.1, 2.7, 5.3], "HSE06-D3(BJ)": [0.4, 3.9, 6.3], "ωB97M-V": [2.0, 5.3, 7.4], "spread": [3.7, 3.0, 2.5]}}}, "fastest_reaction_by_r²SCAN+rVV10_at_250_C": {"equation": "O–H* + Ru(EtCp)(NC₄H₄) → O–Ru(EtCp)* + pyrrole", "doubts": ["Its rate, and any one energy for its whole equation, let the by-product leave as the product takes its settled form, which has more bonds to the face. No barrier to that was searched for, so the rate is an upper limit."], "sort": "exchange of its NC₄H₄ with the face's O–H", "lengths_at_its_top_Å": {"O–H, parting": 1.65, "H–N, forming": 1.05, "Ru–O, forming": 2.64}, "reaction_energy_with_the_by_product_in_the_gas_eV": {"r²SCAN+rVV10": 0.42, "rev-vdW-DF2": 0.45, "optB88-vdW": 0.11, "HSE06-D3(BJ)": 0.37, "ωB97M-V": 0.42, "spread": "0.34 eV (81%)"}, "vibrations": "calculated", "log10_prefactor_per_second_at_250_C": 12.6, "notes_on_the_results": {"doubts": ["A path with a saddle 0.73 eV lower was passed over, for its poorer product or its other stages."]}}, "other_reactions": [{"equation": "O–H* + Ru(EtCp)(NC₄H₄) → O–Ru(NC₄H₄)* + EtCpH", "doubts": ["Its rate, and any one energy for its whole equation, let the by-product leave as the product takes its settled form, which has more bonds to the face. No barrier to that was searched for, so the rate is an upper limit.", "Some of these results are doubtful; see the notes after them."], "r²SCAN+rVV10": {"reaction_energy_with_the_by_product_in_the_gas_eV": 1.74}, "notes_on_the_results": {"doubts": ["Another proposed path, which might be lower, came to nothing in DFT."]}}]}}, "inhibitor_on_the_clean_surfaces": {"Ru(0001)": {"cell": "1.01 nm², 64 atoms before the gas, 3×3 k-points and 540 eV", "whole_molecule": {"held_by": "1 bond between its O and the face's Ru", "shortest_distances_Å": {"its O to the face's Ru": 2.15}, "its_most_stretched_bond": "O–H, by 4%", "bader_charge_of_the_bound_molecule_e": -0.04, "binding_energy_eV": {"r²SCAN+rVV10": -1.11, "rev-vdW-DF2": -0.92, "optB88-vdW": -0.95, "spread": "0.19 eV (17%)"}, "vibrations": "calculated", "desorption": {"log10_prefactor_per_second_at_250_C": 16.7, "log10_rate_constant_per_second": {"r²SCAN+rVV10": [4.2, 6.6, 8.2], "rev-vdW-DF2": [6.4, 8.4, 9.7], "optB88-vdW": [6.1, 8.1, 9.5], "spread": [2.2, 1.8, 1.5]}}}, "fastest_reaction_by_r²SCAN+rVV10_at_250_C": {"equation": "AcOH → OAc* + H*, by O–H scission", "doubts": ["Some of these results are doubtful; see the notes after them."], "sort": "scission of its O–H bond", "lengths_at_its_top_Å": {"O–H, parting": 1.25}, "bader_charge_of_the_gas's_atoms_at_its_end_e": -0.89, "reaction_energy_eV": {"r²SCAN+rVV10": -2.26, "rev-vdW-DF2": -1.93, "optB88-vdW": -1.94, "spread": "0.33 eV (15%)"}, "vibrations": "calculated and estimated", "log10_prefactor_per_second_at_250_C": 12.8, "notes_on_the_results": {"doubts": ["Its reaction energy is that of a lower form of the product, to which no way was calculated."]}}, "other_reactions": [{"equation": "AcOH → C₂H₃O₂* + H*, by C–H scission", "doubts": ["Some of these results are doubtful; see the notes after them."], "r²SCAN+rVV10": {"reaction_energy_eV": -1.68}, "notes_on_the_results": {"doubts": ["Its reaction energy is that of a lower form of the product, to which no way was calculated."]}}]}, "SiO₂": {"cell": "1.45 nm², 101 atoms before the gas, 1×1 k-points and 540 eV", "whole_molecule": {"held_by": "2 hydrogen bonds between its O and the face's H and 1 hydrogen bond between its H and the face's O", "shortest_distances_Å": {"its O to the face's H": 1.74, "its H to the face's O": 1.82}, "bader_charge_of_the_bound_molecule_e": 0.03, "binding_energy_eV": {"r²SCAN+rVV10": -1.1, "rev-vdW-DF2": -1.05, "optB88-vdW": -1.18, "HSE06-D3(BJ)": -1.12, "ωB97M-V": -1.06, "spread": "0.13 eV (12%)"}, "vibrations": "calculated", "desorption": {"log10_prefactor_per_second_at_250_C": 17.8, "log10_rate_constant_per_second": {"r²SCAN+rVV10": [5.9, 8.2, 9.7], "rev-vdW-DF2": [6.5, 8.7, 10.1], "optB88-vdW": [4.9, 7.4, 9.0], "HSE06-D3(BJ)": [5.7, 8.0, 9.6], "ωB97M-V": [6.4, 8.6, 10.0], "spread": [1.6, 1.3, 1.1]}}}, "fastest_reaction_by_r²SCAN+rVV10_at_250_C": {"equation": "OH* + AcOH → OAc* + H₂O", "sort": "condensation of its O–H with the face's O–H group", "lengths_at_its_top_Å": {"O–H, parting": 1.17, "Si–O, parting": 1.78, "H–O, forming": 1.22, "Si–O, forming": 1.84}, "reaction_energy_with_the_by_product_in_the_gas_eV": {"r²SCAN+rVV10": 0.02, "rev-vdW-DF2": 0.08, "optB88-vdW": -0.01, "HSE06-D3(BJ)": 0.03, "ωB97M-V": -0.02, "spread": "0.10 eV"}, "the_same_with_the_product_settled_to_a_lower_form_which_the_rates_do_not_use_eV": {"r²SCAN+rVV10": -0.14, "rev-vdW-DF2": -0.14, "optB88-vdW": -0.2, "HSE06-D3(BJ)": -0.17, "ωB97M-V": -0.16, "spread": "0.06 eV (43%)"}, "desorption_barrier_of_the_by_product_eV": {"r²SCAN+rVV10": 0.55, "rev-vdW-DF2": 0.53, "optB88-vdW": 0.59, "HSE06-D3(BJ)": 0.54, "ωB97M-V": 0.48, "spread": "0.11 eV (20%)"}, "vibrations": "calculated", "log10_prefactor_per_second_at_250_C": 12.2}, "other_reactions": [{"equation": "AcOH → OAc* + H*, by O–H scission, opening one of the face's Si–O bonds", "doubts": ["Its top is the highest structure on the lowest way through all that DFT's search calculated, and may be no true saddle.", "Some of these results are doubtful; see the notes after them."], "r²SCAN+rVV10": {"reaction_energy_eV": -0.92}, "notes_on_the_results": {"doubts": ["At 250 °C its product mostly falls back.", "Its top has no imaginary vibration among the atoms that were moved, so it's very flat, or needs more of the face to move."]}}]}}, "inhibitor_layers": {"Ru(0001)": {"form": "a layer of C₂H₃O₂ from AcOH, held by O–Ru bonds (AcOH → C₂H₃O₂* + ½ H₂)", "molecules_in_the_cell": 12, "molecules_per_nm2": 7.6, "height_Å": 4.6, "bonds_to_the_face": {"O–Ru": {"for_each_molecule": 2.0, "mean_Å": 2.08}}, "share_of_the_face_hidden_from_above": 0.99, "widest_opening_from_above_Å": 0.4, "widest_opening_with_one_missing_Å": 2.1, "energy_of_adding_the_first_eV": {"r²SCAN+rVV10": -1.55, "rev-vdW-DF2": -1.35, "optB88-vdW": -1.44, "spread": "0.20 eV (13%)"}, "loss_by_heat": {"equation": "C₂H₃O₂* → C₂H₃O* + O*", "doubts": ["An acid's layer on a metal may also decompose by C–H scission, which wasn't searched, and so may go far sooner than this.", "Some of these results are doubtful; see the notes after them."], "reaction_energy_eV": {"r²SCAN+rVV10": 2.07, "rev-vdW-DF2": 2.01, "optB88-vdW": 2.04, "spread": "0.06 eV (3%)"}, "vibrations": "calculated and estimated", "log10_rate_of_crossing_its_top_per_molecule_per_second": {"r²SCAN+rVV10": [-19.1, -12.9, -8.7], "rev-vdW-DF2": [-18.3, -12.3, -8.2], "optB88-vdW": [-19.3, -13.0, -8.8], "spread": [1.0, 0.7, 0.6]}, "notes_on_the_results": {"doubts": ["By r²SCAN+rVV10 at 250 °C its product mostly falls back, so its rate of crossing is an upper limit on its decomposing by this path.", "In C₂H₃O₂* → C₂H₃O* + O* nothing was followed to the gas. Its products lie where the path ended, which may be far above their lowest places. So the molecule may decompose nearly as fast as it crosses that top."]}}, "loss_by_H₂": {"equation": "C₂H₃O₂* + H₂ → AcOH + H*", "doubts": ["Some of these results are doubtful; see the notes after them."], "reaction_energy_with_the_by_product_in_the_gas_eV": {"r²SCAN+rVV10": 1.78, "rev-vdW-DF2": 1.55, "optB88-vdW": 1.76, "spread": "0.23 eV (13%)"}, "vibrations": "calculated", "notes_on_the_results": {"doubts": ["This is of H₂'s binding. The face has rearranged under the bound molecule, in that 1 of its Ru–O bonds parted. The binding includes that, and no barrier to it was searched for."]}}}, "SiO₂": {"form": "a layer of C₂H₃O₂ from AcOH, held by O–Si bonds, in place of some of the face's OH (AcOH + OH* → C₂H₃O₂* + H₂O)", "molecules_in_the_cell": 5, "molecules_per_nm2": 3.4, "height_Å": 2.2, "bonds_to_the_face": {"O–Si": {"for_each_molecule": 1.0, "mean_Å": 1.65}}, "hydrogen_bonds": {"the face's O–H to its O": {"for_each_molecule": 0.2, "mean_Å": 1.73}}, "share_of_the_face_hidden_from_above": 0.6, "widest_opening_from_above_Å": 4.5, "widest_opening_with_one_missing_Å": 7.0, "face's_protons_left_in_the_cell": {"O–H": 1}, "energy_of_adding_the_first_eV": {"r²SCAN+rVV10": -0.14, "rev-vdW-DF2": -0.14, "optB88-vdW": -0.2, "HSE06-D3(BJ)": -0.17, "ωB97M-V": -0.16, "spread": "0.06 eV (43%)"}, "loss_by_heat": {"equation": "C₂H₃O₂* + H* → AcOH", "doubts": ["Some of these results are doubtful; see the notes after them."], "reaction_energy_with_the_by_product_in_the_gas_eV": {"r²SCAN+rVV10": 1.58, "rev-vdW-DF2": 1.35, "optB88-vdW": 1.54, "HSE06-D3(BJ)": 1.57, "ωB97M-V": 1.6, "spread": "0.25 eV (16%)"}, "vibrations": "calculated", "log10_rate_per_molecule_per_second": {"r²SCAN+rVV10": [0.2, 3.3, 5.2], "rev-vdW-DF2": [2.6, 4.8, 6.3], "optB88-vdW": [0.8, 3.9, 5.8], "HSE06-D3(BJ)": [0.0, 2.8, 4.6], "ωB97M-V": [0.0, 3.3, 5.2], "spread": [2.6, 2.0, 1.7]}, "notes_on_the_results": {"doubts": ["The step C₂H₃O₂* + H* → AcOH uses up a cell's 1 remaining acidic H, so by itself it can take at most 1 of its 5 molecules, and only thins the layer.", "The layer is crowded, in that its weakest molecule gains 0.3 eV less than a lone one in r²SCAN+rVV10. Any one molecule's loss can relieve that, so a fast loss may only thin the layer."]}}, "loss_by_H₂": {"equation": "C₂H₃O₂* + H₂ → AcOH + H*", "doubts": ["Some of these results are doubtful; see the notes after them."], "reaction_energy_with_the_by_product_in_the_gas_eV": {"r²SCAN+rVV10": 1.15, "rev-vdW-DF2": 1.04, "optB88-vdW": 1.22, "HSE06-D3(BJ)": 1.04, "ωB97M-V": 1.14, "spread": "0.18 eV (16%)"}, "vibrations": "calculated", "notes_on_the_results": {"doubts": ["The layer is crowded, in that its weakest molecule gains 0.3 eV less than a lone one in r²SCAN+rVV10. Any one molecule's loss can relieve that, so a fast loss may only thin the layer."]}}}}, "precursor_on_a_full_layer": {"Ru(0001)": {"whole_molecule": {"held_by": "no bond or hydrogen bond, going by distances", "shortest_distances_Å": {"its N to an inhibitor's H": 2.45}, "height_of_its_Ru_above_the_undisturbed_layer's_highest_heavy_atom_Å": 3.9, "bader_charge_of_the_bound_molecule_e": 0.01, "binding_energy_eV": {"r²SCAN+rVV10": -0.55, "rev-vdW-DF2": -0.46, "optB88-vdW": -0.7, "spread": "0.24 eV (44%)"}, "vibrations": "estimated", "desorption": {"log10_rate_constant_per_second": {"r²SCAN+rVV10": [12.8, "at once", "at once"], "rev-vdW-DF2": ["at once", "at once", "at once"], "optB88-vdW": [11.0, 12.3, "at once"]}}}}, "SiO₂": {"note": "These take the layer as given, though r²SCAN+rVV10 doesn't show it to stay at 150 or 250 or 350 °C.", "cell": "1.45 nm², with 126 atoms in the slab and its layer, 1×1 k-points and a cutoff of 540 eV", "not_searched": ["The clean face's reaction O–H* + Ru(EtCp)(NC₄H₄) → O–Ru(NC₄H₄)* + EtCpH wasn't searched here."], "whole_molecule": {"held_by": "no bond or hydrogen bond, going by distances", "shortest_distances_Å": {"its N to an inhibitor's H": 2.4}, "height_of_its_Ru_above_the_undisturbed_layer's_highest_heavy_atom_Å": 0.1, "bader_charge_of_the_bound_molecule_e": 0.03, "binding_energy_eV": {"r²SCAN+rVV10": -0.75, "rev-vdW-DF2": -0.63, "optB88-vdW": -0.97, "HSE06-D3(BJ)": -0.76, "ωB97M-V": -0.86, "spread": "0.34 eV (45%)"}, "vibrations": "estimated", "desorption": {"log10_prefactor_per_second_at_250_C": 18.0, "log10_rate_constant_per_second": {"r²SCAN+rVV10": [10.3, 11.8, 12.8], "rev-vdW-DF2": [11.8, 13.0, "at once"], "optB88-vdW": [7.7, 9.7, 11.0], "HSE06-D3(BJ)": [10.2, 11.7, 12.7], "ωB97M-V": [9.1, 10.8, 11.9], "spread": [4.1, 3.3, null]}}}}}, "precursor_on_a_layer_with_one_molecule_missing": {"Ru(0001)": {"whole_molecule": {"held_by": "no bond or hydrogen bond, going by distances", "shortest_distances_Å": {"its C to an inhibitor's H": 2.52}, "height_of_its_Ru_above_the_undisturbed_layer's_highest_heavy_atom_Å": 3.2, "bader_charge_of_the_bound_molecule_e": 0.02, "binding_energy_eV": {"r²SCAN+rVV10": -0.63, "rev-vdW-DF2": -0.52, "optB88-vdW": -0.78, "spread": "0.26 eV (41%)"}, "vibrations": "estimated", "desorption": {"log10_prefactor_per_second_at_250_C": 18.0, "log10_rate_constant_per_second": {"r²SCAN+rVV10": [11.7, 12.9, "at once"], "rev-vdW-DF2": ["at once", "at once", "at once"], "optB88-vdW": [10.0, 11.5, 12.5]}}}, "fastest_reaction_by_r²SCAN+rVV10_at_250_C": {"equation": "Ru(EtCp)(NC₄H₄) → C₁₁H₁₂NRu* + H*, by C–H scission", "doubts": ["Some of these results are doubtful; see the notes after them."], "sort": "scission of one of its C–H bonds", "lengths_at_its_top_Å": {"C–H, parting": 1.58}, "reaction_energy_eV": {"r²SCAN+rVV10": 0.52, "rev-vdW-DF2": 0.9, "optB88-vdW": 0.67, "spread": "0.38 eV (73%)"}, "vibrations": "estimated", "log10_prefactor_per_second_at_250_C": 11.2, "notes_on_the_results": {"doubts": ["By r²SCAN+rVV10 at 250 °C its H could return within a second, so its rate holds only if that H is carried off."]}}}, "SiO₂": {"note": "These take the layer as given, though r²SCAN+rVV10 doesn't show it to stay at 150 or 250 or 350 °C.", "cell": "1.45 nm², with 121 atoms in the slab and its layer, 1×1 k-points and a cutoff of 540 eV", "not_searched": ["The clean face's reaction O–H* + Ru(EtCp)(NC₄H₄) → O–Ru(NC₄H₄)* + EtCpH wasn't searched here."], "whole_molecule": {"held_by": "hydrogen bonding of its N to the face's H", "shortest_distances_Å": {"its N to the face's H": 1.63}, "height_of_its_Ru_above_the_undisturbed_layer's_highest_heavy_atom_Å": 0.3, "bader_charge_of_the_bound_molecule_e": 0.08, "binding_energy_eV": {"r²SCAN+rVV10": -1.02, "rev-vdW-DF2": -1.03, "optB88-vdW": -1.31, "HSE06-D3(BJ)": -1.14, "ωB97M-V": -1.05, "spread": "0.29 eV (28%)"}, "vibrations": "estimated", "desorption": {"log10_prefactor_per_second_at_250_C": 18.0, "log10_rate_constant_per_second": {"r²SCAN+rVV10": [7.2, 9.3, 10.6], "rev-vdW-DF2": [7.1, 9.2, 10.6], "optB88-vdW": [3.7, 6.4, 8.3], "HSE06-D3(BJ)": [5.7, 8.1, 9.6], "ωB97M-V": [6.8, 8.9, 10.4], "spread": [3.5, 2.9, 2.3]}}}, "fastest_reaction_by_r²SCAN+rVV10_at_250_C": {"equation": "O–H* + Ru(EtCp)(NC₄H₄) → O–Ru(EtCp)* + pyrrole", "sort": "exchange of its NC₄H₄ with the face's O–H", "lengths_at_its_top_Å": {"O–H, parting": 1.74, "H–N, forming": 1.04, "Ru–O, forming": 2.56}, "reaction_energy_with_the_by_product_in_the_gas_eV": {"r²SCAN+rVV10": 0.74, "rev-vdW-DF2": 0.69, "optB88-vdW": 0.37, "HSE06-D3(BJ)": 0.73, "ωB97M-V": 0.84, "spread": "0.47 eV (64%)"}, "desorption_barrier_of_the_by_product_eV": {"r²SCAN+rVV10": 0.6, "rev-vdW-DF2": 0.54, "optB88-vdW": 0.67, "HSE06-D3(BJ)": 0.58, "ωB97M-V": 0.67, "spread": "0.13 eV (22%)"}, "vibrations": "calculated and estimated", "log10_prefactor_per_second_at_250_C": 12.1}}}, "comparison": {"about": "These are calculated steps on ideal slabs, and no forecast of whether or where a film grows, even where the methods agree. A rule that we built on such steps called 22 of 50 published cases of selective deposition rightly (44%), where always saying “no selectivity” gets 25. What follows comes from the same states as the rates above. The precursor's uptake is how often an empty site gains it for at least a second. Where the bound molecule stays that long, every collision is assumed to count, less any that a calculated saddle before that state turns back. Otherwise it's the collisions times the chance of its likeliest reaction that leaves its central atom there. It has a range where a product can fall back or carry that atom off, or where the whole molecule, if it ignored its neighbours, would fill most sites but leaves within a second, as the further step that uses that state up takes a second or no time. Where r²SCAN+rVV10 has a by-product leave within that second, its calculated exit is the further step, and gives no range. By our own criterion the inhibitor stays where a lone molecule takes the layer's form within 100 s at 100 Pa, and then can't return to the gas within a second. A form that loses an H to a metal, or an acidic one to a bare metallic nitride's N or a metal's adsorbed O (whose hop to the metal is assumed), stays instead unless it's over 0.2 eV uphill in free energy, with that H adsorbed or gone as H₂ at 0.1 Pa, and always where we lack the H's energy. The layer is then taken to be complete, unless heat removes one of its molecules, or takes one over the top of a scission on a metal (other than a β hydrogen's), within a second, which may only thin it, and the precursor then has no rate. Nor has it where a form that wouldn't last crosses such a top, or loses one of two fragments other than H, sooner than it returns to the gas. Otherwise, where no form stays the surface is taken to be clean, though a few molecules may still break there, and where only another form does, whose layer wasn't calculated, the precursor has no rate. A layer is full by our own cut-off on what a further molecule gains, and a missing molecule's site is as it was before the inhibitor came. Further bonds, cross-links and reactions of a molecule's leftover ligands are left out, and only a few sorts of loss were searched. A form that has given off a by-product is assumed not to return, though on a hydroxylated oxide it might, by taking a neighbouring OH's proton.", "the_inhibitor's_fate": {"Ru(0001)": {"note": "These leave out a possible way of decomposing, which wasn't searched.", "r²SCAN+rVV10": ["stays", "stays", "stays"], "rev-vdW-DF2": ["stays", "stays", "stays"], "optB88-vdW": ["stays", "stays", "stays"]}, "SiO₂": {"r²SCAN+rVV10": ["is thinned by heat", "is thinned by heat", "is thinned by heat"], "rev-vdW-DF2": ["is thinned by heat", "is thinned by heat", "is thinned by heat"], "optB88-vdW": ["is thinned by heat", "is thinned by heat", "is thinned by heat"], "HSE06-D3(BJ)": ["stays", "is thinned by heat", "is thinned by heat"], "ωB97M-V": ["is thinned by heat", "is thinned by heat", "is thinned by heat"]}}, "log10_of_the_precursor's_uptake_on_Ru(0001)_over_that_on_SiO₂": {"without the inhibitor": {"r²SCAN+rVV10": ["0.0 to 5.6", 4.6, 4.0], "rev-vdW-DF2": ["0.0 to 5.9", 4.8, 4.2], "optB88-vdW": [0.0, "0.0 to 1.6", 1.5], "spread": [5.9, 4.8, 2.7]}}, "at_250_C": {"the inhibitor": "By r²SCAN+rVV10, on Ru(0001) the inhibitor stays, and on SiO₂ it is thinned by heat. On Ru(0001) the layer may decompose far sooner than calculated, by a scission that wasn't searched. On SiO₂ heat removes a better-held molecule of the layer in about 10^-3 s (C₂H₃O₂* + H* → AcOH, +1.6 eV), but that uses up the acidic H, and so only thins it. What that leaves can differ from the calculated gap. The film's own surface is like Ru(0001), so in this model further doses of the inhibitor would fare on the film as they do there.", "without the inhibitor": "By r²SCAN+rVV10, on Ru(0001) the precursor binds by 4.4 eV and stays, and is assumed to be taken up at every collision, which is an upper limit, as any barrier on its way in is left out. On Ru(0001) its bound state already has a bond far longer than in the gas, and so is partly reacted. On SiO₂ the precursor is taken up by reacting (O–H* + Ru(EtCp)(NC₄H₄) → O–Ru(EtCp)* + pyrrole), at about 10^0 s⁻¹. On SiO₂ part of that reaction's way has no calculated top, so the rate may be too high. On SiO₂ that reaction may have an easier way than the one that is given, so the rate may be too low. Its calculated uptake is at least tenfold faster on Ru(0001) by r²SCAN+rVV10 and rev-vdW-DF2, but left undecided between the two by optB88-vdW. It's over 1 s⁻¹ on both by optB88-vdW."}}}